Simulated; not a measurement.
{"formula": "KBi2SbO6", "space_group": "R3", "property": "effective masses", "method": {"name": "r²SCAN without spin–orbit coupling or phonons, as the bare bands' conductivity masses, averaged over each edge's carriers at 300 K", "program": "The DFT code and BoltzTraP2 26.3.1"}, "notes": ["A carrier's mass is the harmonic mean over directions.", "The distance to the next band is the least at one k-point, among the states within 0.1 eV of the edge.", "Spin–orbit coupling on its heavy atoms can change the masses markedly.", "Coordinates of k are in the reciprocal axes of the conventional cell.", "The remaining notes are on the crystal's structure and ground state.", "With spin–orbit coupling a gap in r²SCAN is usually too narrow, so it needn't be nearer the real one than the gap without."], "caution": "Some of these results are doubtful; see the notes after them.", "structure": {"cell": {"a": 5.966, "c": 15.323}, "sites": [["K", "3a", 0, 0, 0], ["Bi", "3a", 0, 0, 0.2222], ["Bi", "3a", 0, 0, 0.7298], ["Sb", "3a", 0, 0, 0.5249], ["O", "9b", 0.0612, 0.363, 0.1284], ["O", "9b", 0.1006, 0.7039, 0.2823]], "relaxed_in": "r²SCAN", "starting_structure": "a calculated one from the Alexandria database"}, "values": {"electron_mass_mₑ": 1.3, "electron_masses_by_direction_mₑ": {"in the ab plane": 1.0, "along c": 3.0}, "electron_density_of_states_mass_mₑ": 4.6, "effective_density_of_conduction_states_at_300_K_per_cm3": 2.5e+20, "conduction_bottom_at": "near k = (0.58, −0.38, 1.1)", "distance_to_the_next_conduction_band_eV": 0.47, "hole_mass_mₑ": 3.1, "hole_masses_by_direction_mₑ": {"in the ab plane": 3.6, "along c": 2.5}, "hole_density_of_states_mass_mₑ": 3.1, "effective_density_of_valence_states_at_300_K_per_cm3": 1.4e+20, "valence_top_at": "Γ", "distance_to_the_next_valence_band_eV": 0.87}, "ground_state": {"method": "r²SCAN", "program": "dft", "energy_above_hull_meV_per_atom": 80, "magnetic_order": "none"}, "notes_on_the_results": {"notes": ["The remaining notes are on the crystal's structure and ground state.", "Without spin–orbit coupling, a wide gap in r²SCAN of an oxide of Bi is typically within about 10% of the measured edge of absorption."], "on_the_method": {"known_error": "We have no test on bands as narrow as its holes', whose masses depend strongly on the functional, and whose real carriers often hop as small polarons."}}, "run_times": {"this_property": ["r²SCAN single point with band energies, 2 runs (10 atoms, 4×4×4 k-mesh): 8 s (bands at 1 k-point) and 23 s (bands at 60 k-points) on 4 vCPUs (Intel Xeon).", "r²SCAN single point with band energies, 4 runs (10 atoms, 4×4×4 k-mesh): from 8 s (bands at 265 k-points) to 19 s (bands at 320 k-points) on 16 vCPUs (Intel Xeon), summing to 56 s.", "BoltzTraP2, band interpolation and Boltzmann transport (10 atoms, 2 bands, 572 irreducible k-points): 6 s on 4 vCPUs (Intel Xeon).", "Together these used 17 vCPU-minutes."]}}